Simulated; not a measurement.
{"series": "Ni(acac)* + H* → Ni* + Hacac* (Hacac is acetylacetone (enol), C5H8O2) (acac is acetylacetonate, C5H7O2), on the clean faces of conductors", "what_changes": "the face", "about": "These values are gathered from the members' own records, and the series may have further members that aren't given here. A pair of members is compared in the methods that have both. The methods disagree on it if two put it in opposite orders, each by more than any stated margin, and it's otherwise too close to tell if one is within that margin. Signs are counted likewise. A percentage is null where the mean size is within the margin. Agreement between methods doesn't show that they're right.", "quantities": [{"quantity": "the reaction's energy, in eV", "methods_and_checks": ["Plane-wave PAW DFT. rev-vdW-DF2 made the structures and vibrations, from starts that learned potentials proposed, and r²SCAN+rVV10, optB88-vdW and RPBE are single points on those structures. optB88-vdW is close kin to rev-vdW-DF2, so their agreement shows little, and RPBE has no dispersion, so it binds large fragments too weakly. A star marks what is adsorbed. Each fragment is alone in its cell on a clean face, where a film that grows is crowded and rough. Energies are electronic, with no zero-point energy unless they say so. Against 9 binding energies of H, O and small molecules on Ru, Rh and Ir, derived from measurements, the mean absolute error was 0.33 eV (29% of the mean size) in rev-vdW-DF2, 0.49 (43%) in r²SCAN+rVV10, 0.33 (29%) in optB88-vdW and 0.29 (25%) in RPBE. In rev-vdW-DF2, all of them were too strong. RPBE's error is mostly that of NH₃ and two alkanes, which it binds too weakly or not at all. In rev-vdW-DF2, 7 differences between them of over 0.2 eV (0.61 on average) were 25% off, and 100% had the right sign. So rev-vdW-DF2 missed our pass mark (0.2 eV and 25%, with differences under 50% off and 85% right in sign). Trends between faces are barely tested. No measured case had a halogen, a precursor or a large ligand, or was on Mo or a compound. In all 26 whole reactions that were checked against tabulated enthalpies (of metal halides, carbonyls and RuO₄), all four methods put the way from the gaseous precursor to the film too far uphill, by a mean 1.6 to 1.9 eV a molecule (47% to 57% of the mean size). Their spread doesn't show this error, and how it's shared among the steps is unknown."], "members": [{"member": "Ni(111)", "rev-vdW-DF2": 0.83, "r²SCAN+rVV10": 1.01, "optB88-vdW": 0.93, "RPBE": 1.63}, {"member": "NiAl(100)", "rev-vdW-DF2": 0.4, "r²SCAN+rVV10": 0.47, "optB88-vdW": 0.49, "RPBE": 0.3}, {"member": "NiAl(110)", "rev-vdW-DF2": 1.06, "r²SCAN+rVV10": 1.41, "optB88-vdW": 1.14, "RPBE": 1.87}, {"member": "NiSi(010)", "rev-vdW-DF2": -0.38, "r²SCAN+rVV10": -0.39, "optB88-vdW": -0.31, "RPBE": -0.31}, {"member": "NiSi(111)", "rev-vdW-DF2": 0.75, "r²SCAN+rVV10": 0.78, "optB88-vdW": 0.82, "RPBE": 1.01}, {"member": "NiSi₂(111)", "rev-vdW-DF2": 0.39, "r²SCAN+rVV10": 0.45, "optB88-vdW": 0.45, "RPBE": 0.39}, {"member": "Ni₂Al₃(10-11)", "rev-vdW-DF2": 0.77, "r²SCAN+rVV10": 0.93, "optB88-vdW": 0.82, "RPBE": 0.72}], "agreement": {"margin": 0.05, "all methods but RPBE": {"on_each_member's_sign": {"agree": 7, "disagree": 0}, "on_each_pair's_order": {"agree": 19, "disagree": 0, "too_close_to_tell": 2}}, "all methods": {"on_each_member's_sign": {"agree": 7, "disagree": 0}, "on_each_pair's_order": {"agree": 19, "disagree": 1, "too_close_to_tell": 1}}, "r²SCAN+rVV10 against rev-vdW-DF2": {"on_each_member's_sign": {"agree": 7, "disagree": 0}, "on_each_pair's_order": {"agree": 19, "disagree": 0, "too_close_to_tell": 2}, "mean_difference": 0.12, "mean_absolute_difference_as_percent_of_the_mean_size": 18.8, "mean_absolute_difference_in_changes_between_members_as_percent_of_their_mean_size": 26.6}, "optB88-vdW against rev-vdW-DF2": {"on_each_member's_sign": {"agree": 7, "disagree": 0}, "on_each_pair's_order": {"agree": 19, "disagree": 0, "too_close_to_tell": 2}, "mean_difference": 0.0743, "mean_absolute_difference_as_percent_of_the_mean_size": 11.4, "mean_absolute_difference_in_changes_between_members_as_percent_of_their_mean_size": 3.9}, "RPBE against rev-vdW-DF2": {"on_each_member's_sign": {"agree": 7, "disagree": 0}, "on_each_pair's_order": {"agree": 19, "disagree": 0, "too_close_to_tell": 2}, "mean_difference": 0.256, "mean_absolute_difference_as_percent_of_the_mean_size": 45.6, "mean_absolute_difference_in_changes_between_members_as_percent_of_their_mean_size": 84.2}}}, {"quantity": "the barrier, as the rise from the reactants to the highest of them, the top and the products, in eV", "methods_and_checks": ["Plane-wave PAW DFT. rev-vdW-DF2 made the structures and vibrations, from starts that learned potentials proposed, and r²SCAN+rVV10, optB88-vdW and RPBE are single points on those structures. optB88-vdW is close kin to rev-vdW-DF2, so their agreement shows little, and RPBE has no dispersion, so it binds large fragments too weakly. A star marks what is adsorbed. Each fragment is alone in its cell on a clean face, where a film that grows is crowded and rough. Energies are electronic, with no zero-point energy unless they say so. Against 15 barriers of small molecules on Ru, Rh, Ir and NiAl, derived from measurements (three are those of functionals that match molecular beams, one of them RPBE), the mean absolute error was 0.41 eV (46% of the mean size) in rev-vdW-DF2, 0.50 (55%) in r²SCAN+rVV10, 0.35 (39%) in optB88-vdW and 0.16 (18%) in RPBE. On average rev-vdW-DF2 put the 7 from the gas 0.56 eV (77%) too low, the 5 splittings on the surface 0.29 eV (31%) too low and the 3 recombinations 0.28 eV (22%) too high. In rev-vdW-DF2, 29 differences between them of over 0.2 eV (0.87 on average) were 58% off, and 86% had the right sign. So rev-vdW-DF2 missed our pass mark (0.2 eV and 25%, with differences under 50% off and 85% right in sign). RPBE met it. Trends between faces are barely tested. No measured case had a halogen, a precursor or a large ligand, or was on Mo or a silicide. In all 26 whole reactions that were checked against tabulated enthalpies (of metal halides, carbonyls and RuO₄), all four methods put the way from the gaseous precursor to the film too far uphill, by a mean 1.6 to 1.9 eV a molecule (47% to 57% of the mean size). Their spread doesn't show this error, and how it's shared among the steps is unknown."], "members": [{"member": "Ni(111)", "rev-vdW-DF2": 1.26, "r²SCAN+rVV10": 1.36, "optB88-vdW": 1.36, "RPBE": 2.15}, {"member": "NiAl(100)", "note": "The Ni–C distance is already 2.47 Å in the minimum before this saddle, which is past what counts as a bond. ", "rev-vdW-DF2": 1.83, "r²SCAN+rVV10": 2.06, "optB88-vdW": 1.93, "RPBE": 1.96}, {"member": "NiAl(110)", "rev-vdW-DF2": 1.52, "r²SCAN+rVV10": 1.97, "optB88-vdW": 1.53, "RPBE": 1.87}, {"member": "NiSi(010)", "rev-vdW-DF2": 1.25, "r²SCAN+rVV10": 1.51, "optB88-vdW": 1.3, "RPBE": 0.96}, {"member": "NiSi(111)", "rev-vdW-DF2": 1.63, "r²SCAN+rVV10": 1.85, "optB88-vdW": 1.6, "RPBE": 1.37}, {"member": "NiSi₂(111)", "note": "On the lowest proposed path DFT couldn't converge this step's saddle, so the barrier is only an estimate, which may be too high or too low. ", "rev-vdW-DF2": 1.62, "r²SCAN+rVV10": 1.79, "optB88-vdW": 1.67, "RPBE": 1.22}, {"member": "Ni₂Al₃(10-11)", "note": "On the lowest proposed path DFT couldn't converge this step's saddle, so the barrier is only an estimate, which may be too high or too low. ", "rev-vdW-DF2": 2.06, "r²SCAN+rVV10": 2.21, "optB88-vdW": 2.11, "RPBE": 2.09}], "agreement": {"margin": 0.05, "all methods but RPBE": {"on_each_member's_sign": {"agree": 7, "disagree": 0}, "on_each_pair's_order": {"agree": 17, "disagree": 4}}, "all methods": {"on_each_member's_sign": {"agree": 7, "disagree": 0}, "on_each_pair's_order": {"agree": 12, "disagree": 9}}, "r²SCAN+rVV10 against rev-vdW-DF2": {"on_each_member's_sign": {"agree": 7, "disagree": 0}, "on_each_pair's_order": {"agree": 17, "disagree": 2, "too_close_to_tell": 2}, "mean_difference": 0.226, "mean_absolute_difference_as_percent_of_the_mean_size": 14.1, "mean_absolute_difference_in_changes_between_members_as_percent_of_their_mean_size": 36.1}, "optB88-vdW against rev-vdW-DF2": {"on_each_member's_sign": {"agree": 7, "disagree": 0}, "on_each_pair's_order": {"agree": 19, "disagree": 0, "too_close_to_tell": 2}, "mean_difference": 0.0471, "mean_absolute_difference_as_percent_of_the_mean_size": 3.5, "mean_absolute_difference_in_changes_between_members_as_percent_of_their_mean_size": 15.5}, "RPBE against rev-vdW-DF2": {"on_each_member's_sign": {"agree": 7, "disagree": 0}, "on_each_pair's_order": {"agree": 12, "disagree": 7, "too_close_to_tell": 2}, "mean_difference": 0.0643, "mean_absolute_difference_as_percent_of_the_mean_size": 21.0, "mean_absolute_difference_in_changes_between_members_as_percent_of_their_mean_size": 150.5}}}]}